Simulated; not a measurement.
{"subject": "Segregation of Sn in place of Al to the Σ5 (310)[001] symmetric tilt boundary of NiAl (CsCl type)", "series": ["Guests in place of Al at the Σ5 (310)[001] symmetric tilt boundary of NiAl (CsCl type), in which the guest changes", "Sn in place of Al at the grain boundaries of NiAl (CsCl type), in which the boundary changes"], "method": "Plane-wave PAW r²SCAN, at a cutoff of 480 eV, with no spin–orbit coupling, zero-point energy or entropy. The periodic cell has 168 sites and one guest for every 0.78 nm² of the boundary, 8.6 Å from its images. Its size is fixed, and its second boundary, whose atoms are held, is 13.1 Å away. The learned potential PET-MAD proposed forms at the boundary from 34 starts. r²SCAN relaxed 4 of those forms, mostly the likeliest to be lowest. The perfect crystal, in a cell of 128 sites, was searched likewise. Throughout, the perfect crystal included, the guest replaces one Al atom. It may prefer another sort of site, which isn't compared here. A guest beside a vacancy wasn't tried, and a large one may lie lower there. Relaxations ran to 0.015 eV/Å, looser than the program's default, on 5 k-points with a Gaussian smearing of 0.25 eV. Each energy is a single point on 28 k-points, at a smearing of 0.15 eV, with a search for lower electronic states, extrapolated to no smearing. In those the program solves a few k-points and interpolates to the rest, which isn't its default, and the search's trials take a coarser mesh. The other cells' meshes are about as dense. The other methods are such single points on r²SCAN's lowest structures, scaled to their own volume of NiAl: PBEsol (360 eV, lengths × 0.9993) and RPBE (360 eV, lengths × 1.0186). Neighbours are an element's atoms up to 1.25 times as far as its nearest. A Bader charge is left out where the program warned that the basins are ill-defined. A segregation energy is a form's energy less that of the guest's lowest form in the perfect crystal, so a negative one means that the boundary binds it. Whether the guest would dissolve or precipitate isn't tested.", "known_errors": "In our tests on 6 cases in conducting compounds, twice the area moved the lowest segregation energy by 0.03 eV on average (3% of the mean size, and at most 0.05 eV), and the change in the work of separation by 0.02 eV on average (2% of the mean size, and at most 0.03 eV). Harder searches on other potentials found a form over 0.05 eV lower, in the bulk or at the boundary, in 1 of 20 random cases, and on the faces in 1 of 20. The wider cells were of NiAl, RuAl and TiN, the searches were in those, ZrN and TaN, and neither had a silicide or an antisite.", "lab_check": "Too few measurements could be compared to pass or fail our segregation energies in conducting compounds. Against the only one, a loosely measured free energy in NiAl, r²SCAN bound the guest too strongly, by 438% of the measured size.", "clean_boundary": {"method": "r²SCAN", "crystal": "CsCl type", "sigma": 5, "disorientation_deg": 36.87, "energy_J_m2": 1.22, "excess_volume_A": 0.39, "work_of_separation_J_m2": 3.52, "roomiest_hole_radius_A": 2.18, "roomiest_hole_radius_in_the_bulk_A": 1.6, "repeat_in_coincidence_cells": 1, "found_by": "A search of 664 trials on interatomic potentials, ranked by the learned PET-MAD, varied the grains' slide, the boundary's number of atoms and its repeat, at the crystal's composition. r²SCAN relaxed the lowest candidates, and this is the lowest of those that ended soundly, or the simplest that ties with it."}, "in_the_perfect_crystal": [{"form": "in place of Al", "r²SCAN": {"site_without_the_guest": {"neighbours": "8 Ni at a mean 2.48 Å and 6 Al at a mean 2.86 Å", "Voronoi_volume_A3": 11.7}, "guest_to_neighbours_A": {"Ni": [2.56, 2.56, 2.56, 2.56, 2.56, 2.56, 2.56, 2.56], "Al": [2.91, 2.91, 2.91, 2.91, 2.91, 2.91]}, "guest_Voronoi_volume_A3": 12.8, "largest_move_of_the_host_A": 0.08, "guest_Bader_charge_e": 0.08}}], "at_the_boundary": [{"form": "in place of Al, on the plane (the roomiest site)", "such_places_per_nm2": 3.86, "r²SCAN": {"site_without_the_guest": {"neighbours": "8 Ni at a mean 2.59 Å and 6 Al at a mean 2.96 Å", "Voronoi_volume_A3": 13.8}, "guest_to_neighbours_A": {"Ni": [2.66, 2.66, 2.66, 2.66, 2.67, 2.67, 2.67, 2.67], "Al": [2.92, 2.92, 2.97, 2.97, 3.11, 3.11]}, "guest_Voronoi_volume_A3": 14.8, "largest_move_of_the_host_A": 0.07, "segregation_energy_eV": -0.89}}, {"form": "in place of Al, 1.9 Å from the plane", "such_places_per_nm2": 7.71, "r²SCAN": {"site_without_the_guest": {"neighbours": "8 Ni at a mean 2.51 Å and 5 Al at a mean 2.89 Å", "Voronoi_volume_A3": 12.5}, "guest_to_neighbours_A": {"Ni": [2.52, 2.52, 2.61, 2.61, 2.66, 2.66, 2.66, 2.66], "Al": [2.84, 2.91, 2.91, 3.01, 3.19]}, "guest_Voronoi_volume_A3": 14.0, "largest_move_of_the_host_A": 0.17, "guest_Bader_charge_e": 0.18, "segregation_energy_eV": -0.54}}, {"form": "in place of Al, 1.3 Å from the plane", "such_places_per_nm2": 7.71, "r²SCAN": {"site_without_the_guest": {"neighbours": "6 Ni at a mean 2.48 Å and 6 Al at a mean 2.79 Å", "Voronoi_volume_A3": 12.9}, "guest_to_neighbours_A": {"Ni": [2.54, 2.55, 2.56, 2.56, 2.67, 2.67], "Al": [2.58, 2.84, 2.85, 2.91, 2.91, 3.0]}, "guest_Voronoi_volume_A3": 14.3, "largest_move_of_the_host_A": 0.12, "segregation_energy_eV": -0.45}}, {"form": "in place of Al, 2.9 Å from the plane (the tightest site)", "such_places_per_nm2": 7.71, "r²SCAN": {"site_without_the_guest": {"neighbours": "8 Ni at a mean 2.45 Å and 6 Al at a mean 2.90 Å", "Voronoi_volume_A3": 11.5}, "guest_to_neighbours_A": {"Ni": [2.51, 2.51, 2.53, 2.54, 2.55, 2.55, 2.57, 2.57], "Al": [2.89, 2.91, 2.91, 2.92, 2.96, 3.11]}, "guest_Voronoi_volume_A3": 12.7, "largest_move_of_the_host_A": 0.12, "segregation_energy_eV": 0.0}}], "lowest_form": {"segregation_energy_eV": {"r²SCAN": -0.89, "PBEsol": -0.81, "RPBE": -0.8}, "agreement": "The methods agree on the sign. In r²SCAN, PBEsol and RPBE the boundary binds the guest. They span 0.09 eV, or 10% of the largest."}, "cohesion": {"method": "The cell is parted at the weakest cut that was found for the clean boundary (others may be as weak) by 13 Å of vacuum, with a dipole correction, and relaxed. The change in the work of separation is the guest's energy on the faces less that in its lowest form at the boundary (Rice and Wang's measure), so a positive one strengthens it and a negative one embrittles it. This is ideal brittle parting, with no plasticity, and it matters only as far as the guest gathers there. r²SCAN relaxed 4 of the potential's forms on the faces.", "lab_check": "Too few measurements could be compared to pass or fail our changes to cohesion in conducting compounds. r²SCAN had the right sign for 0 of 2 guests that mechanical tests find to strengthen NiAl's boundaries, or for 2 of 2 with the guest left where the cut finds it. No other compound was checked.", "doubts": ["Some of these results are doubtful; see the notes after them."], "with_the_guest_in_its_lowest_form_on_or_just_under_either_face": {"form": "in place of Al, 0.5 Å beyond the outermost plane of a face that ends in Al and Ni", "r²SCAN": {"site_without_the_guest": {"neighbours": "4 Ni at a mean 2.41 Å and 4 Al at a mean 2.88 Å"}, "guest_off_that_site_A": 0.48, "guest_to_neighbours_A": {"Ni": [2.64, 2.64, 2.77, 2.77], "Al": [2.94, 2.94, 3.14, 3.21]}, "largest_move_of_the_host_A": 0.05, "guest_Bader_charge_e": 0.02, "change_in_work_function_eV": 0.1, "segregation_energy_eV": -1.82}, "change_in_work_of_separation_eV_per_guest": {"r²SCAN": -0.93, "PBEsol": -0.86, "RPBE": -0.99}, "at_this_coverage": {"r²SCAN": {"J_m2": -0.19, "percent_of_the_clean_work": -5.4}}, "agreement": "The methods agree on the sign. In r²SCAN, PBEsol and RPBE it lowers the work of separation of the boundary. They span 0.13 eV, or 13% of the largest."}, "with_the_guest_left_where_that_cut_finds_it": {"form": "in place of Al, 1.2 Å beneath the outermost plane of a face that ends in Ni, though open to the vacuum", "r²SCAN": {"site_without_the_guest": {"neighbours": "6 Ni at a mean 2.45 Å and 5 Al at a mean 2.89 Å"}, "guest_off_that_site_A": 0.46, "guest_to_neighbours_A": {"Ni": [2.51, 2.51, 2.68, 2.68, 2.85, 2.85], "Al": [2.84, 2.96, 2.96, 3.11, 3.33]}, "largest_move_of_the_host_A": 0.23, "guest_Bader_charge_e": 0.06, "change_in_work_function_eV": 0.04, "segregation_energy_eV": -1.3}, "change_in_work_of_separation_eV_per_guest": {"r²SCAN": -0.42, "PBEsol": -0.42, "RPBE": -0.46}, "at_this_coverage": {"r²SCAN": {"J_m2": -0.09, "percent_of_the_clean_work": -2.5}}, "agreement": "The methods agree on the sign. In r²SCAN, PBEsol and RPBE it lowers the work of this parting, which isn't the easiest. They span 0.04 eV, or 9% of the largest."}, "notes_on_the_results": {"doubts": ["In r²SCAN, on the faces, the cell without the guest is magnetic, which may be an artefact."]}}, "structure": {"about": "The lowest form at the boundary, relaxed in r²SCAN, in Å, from the guest outwards. The boundary is normal to z.", "cell": [[8.591, 0.0, 0.0], [0.0, 9.056, 0.0], [0.0, 0.0, 26.144]], "atoms": "Sn 0.00 0.00 0.00; Ni 1.47 0.80 2.07; Ni 1.47 0.80 -2.07; Ni -1.47 0.80 2.07; Ni -1.47 0.80 -2.07; Ni 1.47 -1.87 -1.20; Ni -1.48 -1.87 -1.20; Ni -1.48 -1.87 1.20; Ni 1.48 -1.87 1.20; Al -2.92 -0.05 0.00; Al 2.92 -0.05 0.00; Al 0.00 2.68 1.29; Al 0.00 2.68 -1.29; Al 0.00 -1.01 2.94; Al 0.00 -1.01 -2.94; Al -2.87 2.64 1.28; Al 2.87 2.64 1.28; Al 2.87 2.64 -1.28; Al -2.87 2.64 -1.28; Al 0.00 -3.70 -1.87; Al 0.00 -3.71 1.87; Al 2.87 -1.00 -2.94; Al 2.87 -1.00 2.94; Al -2.87 -1.00 2.94; Al -2.87 -1.00 -2.94; Al 0.00 1.73 3.87; Al 0.00 1.73 -3.87; Ni -1.43 4.34 0.00; Ni 1.43 4.34 0.00; Ni 4.29 0.77 -2.02; Ni 4.30 0.77 2.02; Ni 4.29 -1.86 -1.19; Ni 4.30 -1.86 1.19; Ni -1.44 3.57 2.98; Ni 1.44 3.57 2.98; Ni 1.44 3.57 -2.98; Ni -1.44 3.57 -2.98; Ni 1.43 -2.83 -3.75; Ni 1.44 -2.84 3.75; Ni -1.44 -2.83 -3.75; Ni -1.44 -2.84 3.75; Ni 1.43 -0.09 4.74; Ni 1.43 -0.09 -4.74; Ni -1.44 -0.09 4.74; Ni -1.44 -0.09 -4.74; Al 2.87 -3.72 -1.87; Al -2.87 -3.72 -1.87; Al 2.87 -3.73 1.87; Al -2.87 -3.73 1.87; Al 2.87 1.73 3.87; Al 2.87 1.73 -3.88; Al -2.87 1.73 3.87; Al -2.87 1.73 -3.88; Al 0.00 -1.92 5.60; Al 0.00 -1.92 -5.60; Ni 4.30 4.34 0.00; Ni 4.30 3.58 2.98; Ni 4.30 3.58 -2.98; Ni 4.29 -2.83 -3.75; Ni 4.30 -2.83 3.75; Ni 4.29 -0.09 -4.74; Ni 4.29 -0.10 4.74; Ni 1.43 2.65 5.69; Ni -1.43 2.65 5.69; Ni 1.43 2.65 -5.70; Ni -1.43 2.65 -5.70; Al 0.00 4.46 4.75; Al 0.00 4.46 -4.75; Al 2.86 -1.92 5.60; Al 2.86 -1.92 -5.60; Al -2.86 -1.92 5.60; Al -2.87 -1.92 -5.60; Al 0.00 0.82 6.54; Al 0.00 0.82 -6.55; Al 2.86 4.45 4.75; Al -2.87 4.45 4.75; Al 2.86 4.46 -4.76; Al -2.87 4.46 -4.76; Al 2.86 0.82 6.55; Al 2.86 0.82 -6.55; Al -2.87 0.82 6.55; Al -2.87 0.82 -6.55; Ni 1.43 -1.01 7.40; Ni -1.43 -1.01 7.40; Ni 1.43 -1.01 -7.40; Ni -1.43 -1.01 -7.40; Ni 4.29 2.65 5.70; Ni 4.29 2.65 -5.70; Ni 1.43 -3.71 6.55; Ni -1.43 -3.71 6.55; Ni 1.43 -3.71 -6.55; Ni -1.43 -3.71 -6.55; Al 0.00 3.56 7.49; Al 0.00 3.56 -7.49; Ni 4.29 -1.01 7.40; Ni 4.29 -1.01 -7.40; Ni 1.43 1.74 8.35; Ni -1.43 1.74 8.35; Ni 1.43 1.74 -8.35; Ni -1.43 1.74 -8.35; Ni 4.29 -3.71 6.55; Ni 4.29 -3.71 -6.55; Al 2.86 3.56 7.49; Al -2.87 3.56 7.49; Al 2.86 3.56 -7.50; Al -2.87 3.56 -7.50; Al 0.00 -2.81 8.34; Al 0.00 -2.81 -8.34; Al 0.00 -0.08 9.22; Al 0.00 -0.08 -9.23; Al 2.86 -2.81 8.34; Al -2.87 -2.81 8.34; Al 2.86 -2.81 -8.34; Al -2.87 -2.81 -8.34; Ni 4.29 1.74 8.35; Ni 4.29 1.74 -8.36; Al 2.86 -0.08 9.22; Al -2.87 -0.08 9.22; Al 2.86 -0.08 -9.23; Al -2.87 -0.08 -9.23; Ni 1.43 -1.93 10.11; Ni -1.44 -1.93 10.11; Ni 1.43 -1.93 -10.11; Ni -1.44 -1.93 -10.11; Ni 1.43 4.47 9.34; Ni -1.44 4.47 9.34; Ni 1.43 4.47 -9.34; Ni -1.44 4.47 -9.34; Al 0.00 2.64 10.16; Al 0.00 2.64 -10.16; Al 2.86 2.64 10.16; Al -2.87 2.64 10.16; Al 2.86 2.64 -10.16; Al -2.87 2.64 -10.16; Ni 4.29 -1.93 10.10; Ni 4.29 -1.93 -10.11; Ni 1.43 0.87 11.06; Ni -1.44 0.87 11.06; Ni 1.43 0.87 -11.07; Ni -1.44 0.87 -11.07; Ni 4.29 4.47 9.34; Ni 4.29 4.47 -9.34; Al 0.00 -3.70 11.22; Al 0.00 -3.70 -11.22; Al 0.00 -0.99 11.80; Al 0.00 -0.99 -11.80; Ni 4.29 0.87 11.06; Ni 4.29 0.87 -11.07; Al 2.86 -3.70 11.22; Al -2.87 -3.70 11.22; Al 2.86 -3.70 -11.22; Al -2.87 -3.70 -11.22; Al 2.86 -0.99 11.80; Al -2.87 -0.99 11.80; Al 2.86 -0.99 -11.80; Al -2.87 -0.99 -11.80; Ni 1.43 3.50 11.89; Ni -1.44 3.50 11.89; Ni 1.43 3.50 -11.89; Ni -1.44 3.50 -11.89; Ni 4.29 3.50 11.89; Ni 4.29 3.50 -11.89; Al 0.00 1.70 13.07; Ni 1.43 -2.69 13.07; Ni -1.44 -2.69 13.07; Al 2.86 1.70 13.07; Al -2.87 1.70 13.07; Ni 4.29 -2.69 13.07"}, "run_times": ["relaxations with the learned potential PET-MAD, which propose the guest's sites, 3 runs (128 to 168 atoms): 31 to 185 s each on 16 vCPUs (AMD EPYC, Intel Xeon).", "r²SCAN relaxation, 8 runs (128 to 168 atoms): 86 to 309 s each on 8 vCPUs (AMD EPYC, Intel Xeon).", "r²SCAN single point, with a search for lower electronic states, in the DFT code, 7 runs (128 to 168 atoms): 30 to 92 s each on one H200.", "PBEsol stresses of the perfect crystal, for its lattice, in the DFT code (2 atoms): 5 s on 16 vCPUs (AMD EPYC).", "PBEsol single point, with a search for lower electronic states, in the DFT code, 6 runs (128 to 168 atoms): 25 to 36 s each on one H200.", "PBEsol single point, with a search for lower electronic states, in the DFT code (128 atoms): 56 s on 16 vCPUs (AMD EPYC).", "RPBE stresses of the perfect crystal, for its lattice, in the DFT code (2 atoms): 7 s on 16 vCPUs (AMD EPYC).", "RPBE single point, with a search for lower electronic states, in the DFT code, 6 runs (128 to 168 atoms): 21 to 39 s each on one H200.", "RPBE single point, with a search for lower electronic states, in the DFT code (128 atoms): 88 s on 16 vCPUs (AMD EPYC).", "r²SCAN single point, with a search for lower electronic states, in the DFT code, 3 runs (168 atoms): 42 to 107 s each on one H100.", "r²SCAN relaxation, 4 runs (168 atoms): 24 to 28 s each on one H200.", "r²SCAN relaxation, 2 runs (168 atoms): 25 to 28 s each on one H100."]}